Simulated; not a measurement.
{"formula": "La2Pd3Al4Ge", "space_group": "P-4m2", "property": "relaxed structure and formation energy", "method": {"name": "r²SCAN", "program": "dft", "known_error": "On alloys and other crystals with few anions or none in our tests, it missed measured formation enthalpies by 0.05 eV per atom and volumes by 1.5% on average. Its competing phases and elements may have used any of our builds. Put on one zero, their energies agreed within 0.13 meV per atom in nine of ten, but about one magnetic run in fifty ended in another state."}, "notes": ["A learned potential took the relaxation's first steps, and DFT finished it. No distortion of lower symmetry was looked for, except any that an order of spins or orbitals brings, so the crystal may be unstable against one.", "The hull is built from a list of measured and predicted phases of these elements, in the same method. Most of those were relaxed by a learned potential and then loosely by DFT, which in a few left the potential's cell as it was.", "In our tests the cohesive energies of 22 transition metals missed by 0.4 eV per atom on average, and a compound carries its elements' errors in proportion.", "The states at the Fermi level are averaged over about 0.1 eV.", "A label such as Pd1 counts that element's sites, in the structure's order.", "The formation energy is relative to double hcp La, fcc Pd (ferromagnetic in r²SCAN, unlike the real metal; the moments lower that metal by about 10 meV per Pd atom), fcc Al and diamond Ge.", "Our list of phases has no other structure of this formula, so none was compared."], "values": {"formation_energy_eV_per_atom": -0.824, "energy_above_hull_meV_per_atom": 82, "cohesive_energy_eV_per_atom": 4.66, "band_gap_eV": 0.0, "states_at_fermi_level_per_eV_per_atom": 0.59, "unenhanced_sommerfeld_coefficient_mJ_per_K2_per_mol_of_atoms": 1.38, "density_g_per_cm3": 6.5, "volume_Å3_per_atom": 19.87, "magnetic_order": "none", "dimensions_of_bonding": 3, "is_polar": false, "nearest_neighbours_Å": {"Pd–Al": 2.47, "Al–Ge": 2.6, "La–Al": 3.32}, "neighbours": {"La": "8 Al (4 at 3.32 and 4 at 3.40 Å), 6 Pd at 3.37 Å and 2 Ge at 3.37 Å", "Pd1": "4 Al at 2.60 Å, 4 Ge at 3.10 Å and 4 La at 3.37 Å [distorted cuboctahedron]", "Pd2": "5 Al (1 at 2.47 and 4 at 2.55 Å) and 4 La at 3.37 Å", "Al1 and Al2": "4 Pd at 2.55 Å, 4 Al at 3.10 Å and 4 La at 3.40 Å", "Al3": "3 Pd (1 at 2.47 and 2 at 2.60 Å), 2 Ge at 2.60 Å and 4 La at 3.32 Å", "Ge": "4 Al at 2.60 Å, 4 Pd at 3.10 Å and 4 La at 3.37 Å [distorted cuboctahedron]"}, "lowest_mixture_of_other_formulas": [{"formula": "LaPd2Al3", "space_group": "P6/mmm", "share_of_atoms": 0.45, "formation_energy_eV_per_atom": -0.877, "structure_is_from": "the Materials Project"}, {"formula": "PdAl", "space_group": "P2_13", "share_of_atoms": 0.25, "formation_energy_eV_per_atom": -0.926, "structure_is_from": "the Materials Project"}, {"formula": "La4Ge3", "space_group": "I-43d", "share_of_atoms": 0.175, "formation_energy_eV_per_atom": -0.974, "structure_is_by_analogy": true}, {"formula": "LaPdAl2Ge", "space_group": "I4mm", "share_of_atoms": 0.125, "formation_energy_eV_per_atom": -0.876, "structure_is_by_analogy": true}], "energy_above_that_mixture_meV_per_atom": 82}, "structure": {"cell": {"a": 4.39, "c": 10.306}, "sites": [["La", "2g", 0, 0.5, 0.248], ["Pd", "1a", 0, 0, 0], ["Pd", "2g", 0, 0.5, 0.6253], ["Al", "1c", 0.5, 0.5, 0.5], ["Al", "1d", 0, 0, 0.5], ["Al", "2g", 0, 0.5, 0.8649], ["Ge", "1b", 0.5, 0.5, 0]], "relaxed_in": "r²SCAN", "before_relaxation": {"source": "a calculated one from the Alexandria database", "space_group": "P-4m2", "cell": {"a": 4.422, "c": 10.275}, "sites": [["La", "2g", 0, 0.5, 0.2478], ["Pd", "1a", 0, 0, 0], ["Pd", "2g", 0, 0.5, 0.6246], ["Al", "1c", 0.5, 0.5, 0.5], ["Al", "1d", 0, 0, 0.5], ["Al", "2g", 0, 0.5, 0.8647], ["Ge", "1b", 0.5, 0.5, 0]]}}, "notes_on_the_results": {"notes": ["No lower state came from starting with parallel or opposed spins."]}, "run_times": {"relaxation_and_ground_state": ["The learned potential PET-MAD, first guess at the structure, which DFT may not use (10 atoms): 13 s on 4 vCPUs (Intel Xeon).", "r²SCAN single point, 8 runs (10 atoms): from 10 s (192 k-points, light settings) to 30 s (192 k-points, spin-polarised, light settings) on 4 vCPUs (AMD EPYC), summing to 2.8 min.", "r²SCAN single point, 4 runs (20 atoms, spin-polarised, light settings): from 15 s (98 k-points) to 26 s (96 k-points) on 16 vCPUs (AMD EPYC), summing to 77 s.", "r²SCAN relaxation (10 atoms, 196 k-points, 4 steps): 12 s on 16 vCPUs (AMD EPYC).", "r²SCAN single point with band energies (10 atoms, 256 k-points, bands at 115 k-points): 13 s on 16 vCPUs (AMD EPYC).", "Together these used 39 vCPU-minutes."]}}